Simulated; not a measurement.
{"formula": "UNp2O6", "space_group": "Immm", "property": "magnetic ground state among collinear orders", "method": {"name": "r²SCAN", "program": "dft", "known_error": "On compounds of Ce, Yb and the actinides in our tests, it told rightly whether a magnet has a net moment or is an antiferromagnet in 29 of 41, and gave moments to 30 of 43 that have no magnetic order."}, "notes": ["The moments are spins alone, and a site's is that within a sphere whose radius is about 0.4 of its atom's shortest bond.", "A label such as O2 counts that element's sites, in the structure's order.", "The values with spin–orbit coupling rest on a further run, with no atom moved and the spins started along c. All the others leave it out. A small change in an actinide's spin doesn't show that the coupling matters little.", "One compound that might be among its lowest competing phases, U₄Np₃O₁₄ (structure by analogy, space group C2/m, with 21 atoms in its primitive cell), went uncalculated, so the energy above the hull may be too low.", "A partly filled 5f shell has several states in r²SCAN, and a calculation can end in one that is up to 0.1 eV per atom above the lowest, with another gap and another ranking of the magnetic orders.", "The moments on uranium and neptunium are the spins alone, without the orbital moment, which opposes the spin and is usually as large or larger. The real moments on uranium and neptunium, and their order, may be quite different, or they may vanish.", "r²SCAN puts the filled 5f levels of uranium and neptunium too high and the empty ones too low, so the real gap may be much wider than r²SCAN's, as it was by 1.5 to 2 eV in our tests of three dioxides."], "caution": "Some of these results are doubtful; see the notes after them.", "values": {"magnetic_order": "antiferromagnetic", "kind_of_order_is_decided_in_this_method": true, "net_moment_μB_per_formula_unit": 0.0, "site_moments_μB": {"U": [1.54, -1.54], "Np": [2.7, -2.7], "O2": [0.04, -0.04]}, "with_spin_orbit": {"sizes_of_spin_moments_μB": {"U": 1.42, "Np": 2.57}}, "without_it_on_the_same_k_points": {"sizes_of_spin_moments_μB": {"U": 1.54, "Np": 2.7}}}, "structure": {"cell": {"a": 3.896, "b": 5.442, "c": 11.368}, "sites": [["U", "2a", 0, 0, 0], ["Np", "4i", 0, 0, 0.3339], ["O", "4h", 0, 0.2489, 0.5], ["O", "8l", 0, 0.2488, 0.1651]], "relaxed_in": "r²SCAN", "starting_structure": "a calculated one from the Alexandria database"}, "ground_state": {"method": "r²SCAN", "program": "dft", "energy_above_hull_meV_per_atom": 4}, "notes_on_the_results": {"notes": ["By their coarse meshes of k-points, the list's energies can be several meV off.", "Spins are parallel out to 3.80 Å, and opposed in half of the Np–U pairs at 3.84 Å and in half of the Np–Np pairs at 3.85 Å. The spins form alternating (110) layers, 3.2 Å apart.", "This is the lowest state found from 13 collinear starts. The list's distances and energies, per U or Np atom, are from rougher runs with fewer k-points, on the structure relaxed from parallel spins. With the two compared states relaxed and with the full k-points, this state lies 12.4 meV per U or Np atom below parallel spins. The list leaves out further states, from +21 up. In the list, the states at 0, +11.0 and +12.8 are metals.", "In its magnetic order, a distortion strains the crystal by up to 0.9% and shifts atoms by up to 0.02 Å, which is averaged out in the structure that is given. Before that averaging, Np has 8 O at 2.32 to 2.42 Å."]}}